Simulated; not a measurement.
{"reaction": "WCl4(OiPr)2 → WCl3(OiPr)2 + Cl", "what": "Loss of Cl from tetrachlorodiisopropoxotungsten as a radical, in the gas", "ligands": {"OiPr": "isopropoxo"}, "about": "Each species is calculated as one uncharged molecule in vacuum, in its lowest form found, whatever its form in a real solid, liquid or vapour. Molecules are chosen to fill series, and some have never been made.", "series": ["Loss of Cl from WCl4Z2 as a radical, in the gas", "Loss of Cl from WClₙ(OiPr)₆₋ₙ as a radical, in the gas"], "method": {"program": "The DFT code, in Gaussian basis sets, with all electrons and scalar relativity (X2C).", "structures": "Shapes, conformers and spins were searched with the learned potential OrbMol-v2. The lowest few of each spin were then relaxed in PBE0-D3(BJ), which also gave the harmonic vibrations. That used x2c-TZVPPall on C and H, and the energies' basis on other atoms.", "energies": "Single points on those structures, each with a search for lower electronic states, in x2c-TZVPPall (quadruple zeta from K on) with added diffuse functions, and with no counterpoise correction. Open shells are unrestricted, and so is a singlet where that lowers it. Each species has the spin that is lowest in ωB97M-V, which is the main method. ωB97M(2) is a double hybrid. Its second-order term can fail badly for a partly filled d shell, above all in the first row.", "thermal_terms": "An ideal gas at 1 bar, of rigid rotors with PBE0-D3(BJ)'s unscaled harmonic vibrations. The entropy of modes under about 100 cm⁻¹ is damped by Grimme's formula. Only one conformer counts, so entropies and free energies of floppy molecules are rough. All the methods share these terms, and the spin–orbit shift.", "charges_and_bond_orders": "Intrinsic charges and spin populations come from the DFT code's own form of intrinsic atomic orbitals, and bond orders are Wiberg–Mayer indices in similar orbitals.", "spin_orbit_coupling": "Its shift is that of self-consistent two-component PBE0, in a triple-zeta basis with spin–orbit core potentials on heavy atoms. A light degenerate radical has its first-order lowering instead, and a free F, Cl or Br atom has its hydride's shift plus that lowering (an atom's from the DFT code's built-in PBE atom)."}, "check_against_measurements": "On 30 measured transition metals' bond enthalpies (nearly all to F, Cl or methyl, and none of them to Zr or Hf), ωB97M-V is off by a mean of 18 kJ/mol (4.8%), and passes the marks that were set beforehand. Its changes between like molecules are 23% off, and 47 of the 49 clear ones have the right sign. The other methods' mean errors are PBE0-D3(BJ) 3.7%, r²SCAN-D4 6.2%, ωB97M(2) 5.3%, CCSD(T) 3.8% on 25. CCSD(T)'s leaves out 1 case with a free Cu atom or opposed spins, withheld by a rule made after this check showed that such values can be far off.", "check_of_the_search": "Of 139 random reactions that were searched again, with 2.5 times the effort and other random starts, 0 of 263 species and 2 of 32 saddles came out over 4 kJ/mol lower. The largest fall in a barrier was 41 kJ/mol (13%). The reaction enthalpies moved by a mean of 0.1 kJ/mol (0.04%). That leaves out 1 whose repeat hadn't ended.", "doubts": ["Some of these results are doubtful; see the notes after them."], "products_less_reactants": {"enthalpy_at_298_K_kJ_per_mol": {"ωB97M-V": 234.9, "PBE0-D3(BJ)": 258.6, "r²SCAN-D4": 287.4, "ωB97M(2)": 260.9}, "agreement": "The 4 values agree on its sign. They span 53 kJ/mol, or 22% of ωB97M-V's.", "no_value": {"CCSD(T)": "A run failed, or lacked memory."}, "its_parts_kJ_per_mol": {"ωB97M-V electronic energy": 244.0, "spin–orbit shift": -6.2, "PBE0-D3(BJ) zero-point energy": -5.8, "heating to 298 K": 2.9}, "PBE0-D3(BJ)_entropy_at_298_K_J_per_mol_K": 159, "ωB97M-V_Gibbs_energy_at_1_bar_kJ_per_mol": {"298 K": 187, "500 K": 155, "700 K": 123}, "D3(BJ)_dispersion's_part_of_PBE0's_value_kJ_per_mol": 15.6}, "the_broken_bond_in_PBE0-D3(BJ)": {"ligand": "Cl", "distances_Å": {"W–Cl": 2.36}, "bond_order": 0.75, "relaxed_force_constant_N_per_m": 165, "ligand's_intrinsic_charge_e": -0.38, "ligand's_Bader_charge_e": -0.54, "electronic_energy_to_part_the_unrelaxed_fragments_kJ_per_mol": 330, "their_relaxation_afterwards_kJ_per_mol": {"the rest": -62, "the ligand": 0}}, "ceilings_on_the_rate": {"method": "A rough ceiling, as no path was searched: the equilibrium constant, times the rate at which the two products would rejoin if every collision of hard spheres 5 Å across did so, and at most kT/h. A barrier to rejoining, a change of spin or the need to line up makes the real rate lower, perhaps by powers of ten. It's the forward rate alone, in the high-pressure limit, so a small molecule at a reactor's pressure can be far slower, and a surface far faster. The rates aren't checked against measurements, and an error of 10 kJ/mol changes one 8-fold at 300 °C. The methods share their entropies, whose error can be tenfold too, and isn't in the spread.", "200 °C": {"log10_of_the_rate_per_s": {"ωB97M-V": -7.8, "PBE0-D3(BJ)": -10.4, "r²SCAN-D4": -13.6, "ωB97M(2)": -10.7}, "spread_across_methods_in_powers_of_ten": 5.8, "in_ωB97M-V": {"set_by": "the products' parting", "ΔH_kJ_per_mol": 235, "log10_of_the_prefactor_of_exp(−ΔH/RT)_per_s": 18.1}}, "300 °C": {"log10_of_the_rate_per_s": {"ωB97M-V": -3.3, "PBE0-D3(BJ)": -5.5, "r²SCAN-D4": -8.1, "ωB97M(2)": -5.7}, "spread_across_methods_in_powers_of_ten": 4.8, "in_ωB97M-V": {"set_by": "the products' parting", "ΔH_kJ_per_mol": 235, "log10_of_the_prefactor_of_exp(−ΔH/RT)_per_s": 18.1}}, "400 °C": {"log10_of_the_rate_per_s": {"ωB97M-V": -0.2, "PBE0-D3(BJ)": -2.0, "r²SCAN-D4": -4.2, "ωB97M(2)": -2.2}, "spread_across_methods_in_powers_of_ten": 4.1, "in_ωB97M-V": {"set_by": "the products' parting", "ΔH_kJ_per_mol": 235, "log10_of_the_prefactor_of_exp(−ΔH/RT)_per_s": 18.1}}}, "species": [{"species": "WCl4(OiPr)2", "name": "tetrachlorodiisopropoxotungsten", "formula": "C6H14Cl4O2W", "spin": "singlet", "starts_relaxed": {"by the learned potential": 32, "by DFT, until clearly higher": 4}, "in_PBE0-D3(BJ)": {"bonds_to_the_centre": [{"ligand": "Cl", "count": 2, "distances_Å": {"W–Cl": 2.36}, "bond_order": 0.75, "relaxed_force_constant_N_per_m": 165, "ligand's_intrinsic_charge_e": -0.38}, {"ligand": "Cl", "count": 2, "distances_Å": {"W–Cl": 2.296}, "bond_order": 0.86, "relaxed_force_constant_N_per_m": 216, "ligand's_intrinsic_charge_e": -0.3}, {"ligand": "OiPr", "count": 2, "distances_Å": {"W–O": 1.819}, "bond_order": 1.11, "relaxed_force_constant_N_per_m": 486, "ligand's_intrinsic_charge_e": -0.12}], "angles_degrees": {"Cl–W–Cl": [90, 180], "Cl–W–O": [85, 95], "O–W–O": [166]}, "centre's_charge_e": {"intrinsic": 1.59, "Bader": 2.83}, "dipole_moment_D": 1.45, "highest_filled_level_eV": -8.26, "orbital_gap_eV": 4.0, "zero_point_energy_kJ_per_mol": 533.0, "entropy_at_298_K_J_per_mol_K": 584, "strongest_harmonic_infrared_bands_[cm⁻¹,km/mol]": [[354, 138], [629, 134], [1024, 666], [1135, 251], [1193, 85]], "atoms_Å": "W 0.000 0.000 0.000; Cl 1.721 0.798 -1.404; Cl -0.950 -1.153 -1.826; Cl -1.672 -0.773 1.370; Cl 0.918 1.119 1.782; C 3.266 -2.318 0.083; C 1.860 -2.438 -0.459; C 1.238 -3.801 -0.254; O 1.048 -1.474 0.191; H 3.649 -1.309 -0.064; H 3.919 -3.019 -0.441; H 3.287 -2.554 1.148; H 1.843 -2.173 -1.522; H 1.227 -4.060 0.806; H 1.821 -4.552 -0.789; H 0.217 -3.817 -0.633; C -2.831 2.124 -1.877; C -1.328 2.203 -1.731; C -0.804 3.609 -1.540; O -0.948 1.430 -0.605; H -3.140 2.674 -2.767; H -3.323 2.564 -1.008; H -3.152 1.088 -1.978; H -0.841 1.734 -2.593; H 0.277 3.600 -1.409; H -1.264 4.073 -0.666; H -1.045 4.209 -2.419"}}, {"species": "WCl3(OiPr)2", "name": "trichlorodiisopropoxotungsten", "formula": "C6H14Cl3O2W", "spin": "doublet", "⟨S²⟩_in_ωB97M-V": 0.754, "starts_relaxed": {"by the learned potential": 32, "by DFT, until clearly higher": 3}, "in_PBE0-D3(BJ)": {"bonds_to_the_centre": [{"ligand": "Cl", "count": 1, "distances_Å": {"W–Cl": 2.324}, "bond_order": 0.78, "relaxed_force_constant_N_per_m": 214, "ligand's_intrinsic_charge_e": -0.41}, {"ligand": "Cl", "count": 1, "distances_Å": {"W–Cl": 2.259}, "bond_order": 0.97, "relaxed_force_constant_N_per_m": 270, "ligand's_intrinsic_charge_e": -0.3}, {"ligand": "Cl", "count": 1, "distances_Å": {"W–Cl": 2.372}, "bond_order": 0.69, "relaxed_force_constant_N_per_m": 170, "ligand's_intrinsic_charge_e": -0.45}, {"ligand": "OiPr", "count": 2, "distances_Å": {"W–O": 1.816}, "bond_order": 1.11, "relaxed_force_constant_N_per_m": 474, "ligand's_intrinsic_charge_e": -0.18}], "angles_degrees": {"Cl–W–Cl": [91, 94, 175], "Cl–W–O": [87, 92, 111], "O–W–O": [137]}, "centre's_charge_e": {"intrinsic": 1.51, "Bader": 2.53}, "centre's_intrinsic_spin_population": 0.85, "dipole_moment_D": 4.41, "highest_filled_level_eV": -6.0, "orbital_gap_eV": 3.16, "zero_point_energy_kJ_per_mol": 527.2, "entropy_at_298_K_J_per_mol_K": 578, "strongest_harmonic_infrared_bands_[cm⁻¹,km/mol]": [[615, 122], [1014, 616], [1057, 100], [1126, 202], [1149, 135]], "atoms_Å": "W 0.000 0.000 0.000; Cl 1.609 -1.029 -1.324; Cl 1.439 1.543 0.809; Cl -1.774 0.915 1.281; C -1.893 1.933 -3.159; C -2.145 1.042 -1.967; C -2.979 -0.177 -2.287; O -0.879 0.621 -1.463; H -2.841 2.322 -3.534; H -1.259 2.776 -2.883; H -1.404 1.376 -3.960; H -2.613 1.608 -1.154; H -3.144 -0.775 -1.390; H -3.952 0.130 -2.673; H -2.485 -0.793 -3.040; C -0.033 -2.949 2.929; C -0.931 -2.164 2.002; C -1.891 -3.026 1.215; O -0.098 -1.446 1.093; H 0.539 -3.692 2.371; H -0.638 -3.464 3.676; H 0.662 -2.286 3.443; H -1.487 -1.402 2.558; H -2.538 -3.579 1.898; H -2.524 -2.410 0.575; H -1.347 -3.741 0.596"}}, {"species": "Cl", "name": "chlorine atom", "formula": "Cl", "smiles": "[Cl]", "spin": "doublet", "⟨S²⟩_in_ωB97M-V": 0.752}], "notes_on_the_results": {"doubts": ["Without the double hybrid the functionals' values of the reaction energy still span 53 kJ/mol, and no CCSD(T) decides between them."]}, "run_times": ["search over shapes, conformers and spins, with the learned potential OrbMol-v2, 2 runs (26 to 27 atoms): 115 to 302 s each on 4 vCPUs (AMD EPYC, Intel Xeon).", "PBE0-D3(BJ) relaxations and vibrations, in the DFT code, 2 runs (26 to 27 atoms): 1,357 to 2,972 s each on 16 vCPUs (AMD EPYC, Intel Xeon).", "single points in four functionals, with PBE0's charges and bond orders, in the DFT code, 2 runs (26 to 27 atoms): 209 to 330 s each on 16 vCPUs (AMD EPYC).", "PBE0-D3(BJ) relaxations and vibrations, in the DFT code (1 atoms): 5 s on 4 vCPUs (Intel Xeon).", "single points in four functionals, with PBE0's charges and bond orders, in the DFT code (1 atoms): 7 s on 4 vCPUs (Intel Xeon).", "PBE0 single points without and with spin–orbit coupling, in the DFT code (27 atoms): 29 s on 16 vCPUs (AMD EPYC).", "CCSD(T) in a triple-zeta basis, and MP2 in a quadruple-zeta one, in the DFT code (27 atoms): 63 s on one H200.", "PBE0 single points without and with spin–orbit coupling, in the DFT code (26 atoms): 307 s on 8 vCPUs (AMD EPYC).", "CCSD(T), not tried on CPUs once it had given no value on a GPU: 1 s on 4 vCPUs (AMD EPYC).", "PBE0 single points without and with spin–orbit coupling, in the DFT code (2 atoms): 3 s on 4 vCPUs (AMD EPYC).", "CCSD(T) in a triple-zeta basis, and MP2 in a quadruple-zeta one, in the DFT code (1 atoms): 4 s on 4 vCPUs (AMD EPYC).", "PBE0-D3(BJ) single points of the two unrelaxed fragments, in the DFT code (26 atoms): 47 s on 8 vCPUs (AMD EPYC)."]}